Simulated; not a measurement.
{"formula": "BiZr2O2", "space_group": "I4/mmm", "property": "orbital make-up of the electronic states", "method": {"name": "r²SCAN, with Löwdin's projections of the states", "program": "our DFT code", "known_error": "In our tests on 61 crystals, our DFT code and VASP agreed within 0.05 eV on a centre and 1 point on a share nine times in ten, but another choice of orbitals often changes a share by 10 to 60% of itself, and typically moves a centre by 0.1 eV, or by 0.3 for an early metal's d and 0.7 for a metal's p."}, "notes": ["Our DFT code projects the states on free atoms' orbitals, made orthogonal by Löwdin's method, and our own script averages over energy, so counts and shares are approximate.", "A shell's centre is the mean energy of the middle 80% of its filled states, over all its element's atoms, and its marks are the means around their 10% and 90% points. Its count includes its share of the bonds, so a formally empty shell has one too.", "What a shell has below the lowest energy that is counted, as in the 2s bands of N, O and F, is left out, so its count can be short.", "Energies are from the Fermi level, and states are counted down to −12 eV, or −17 for Bi 6s. A shell may have gaps between its marks, so its centre is a mean and needn't be a level. Weight in a distant band can pull a mark far out, and the centre too.", "Densities of states are of both spins, and are converged to about 5%, except beside narrow peaks and in dips. Those at the Fermi level are averaged over about 0.1 eV, so beside a steep edge they take in its tail.", "The rest of the states lies in shells that aren't named, such as most elements' outer s, or in no orbital, as between the atoms. Most metals' empty p shells aren't projected on, so their neighbours' counts and shares take in part of that weight.", "These states are calculated without spin–orbit coupling, which would split Bi 6p."], "structure": {"cell": {"a": 3.762, "c": 11.509}, "sites": [["Bi", "2a", 0, 0, 0], ["Zr", "4e", 0, 0, 0.3476], ["O", "4d", 0, 0.5, 0.25]], "relaxed_in": "r²SCAN", "starting_structure": "a calculated one from the Alexandria database"}, "values": {"filled_shells": {"Bi 6s": {"electrons_per_atom": 1.7, "centre_eV": -11.67, "lower_mark_eV": -12.3, "upper_mark_eV": -8.7}, "Bi 6p": {"electrons_per_atom": 3.8, "centre_eV": -3.0, "lower_mark_eV": -5.5, "upper_mark_eV": -1.4}, "Zr 4d": {"electrons_per_atom": 2.3, "centre_eV": -4.35, "lower_mark_eV": -8.2, "upper_mark_eV": -0.5}, "O 2p": {"electrons_per_atom": 4.9, "centre_eV": -6.62, "lower_mark_eV": -7.9, "upper_mark_eV": -4.7}}, "states_at_the_fermi_level_per_eV_per_atom": 0.3, "mean_states_per_eV_per_atom_in_ranges_from_the_fermi_level": {"−1.5 to 0 eV": 0.25, "−0.3 to 0 eV": 0.24, "0 to 0.3 eV": 0.34, "0 to 1.5 eV": 0.51}, "shares_at_the_fermi_level_percent": {"Zr 4d": 85, "Bi 6p": 6, "O 2p": 5, "the rest": 4}, "states_at_the_fermi_level_per_eV_per_atom_of_its_element": {"Bi 6s": 0.007, "Bi 6p": 0.092, "Zr 4d": 0.64, "O 2p": 0.039}}, "ground_state": {"method": "r²SCAN", "program": "our DFT code", "energy_above_hull_meV_per_atom": 67, "magnetic_order": "none"}, "notes_on_the_results": {"notes": ["Within 1.5 eV of the Fermi level the density of states, per eV and atom and averaged over about 0.1 eV, is highest (0.88) at the upper end of that range. Within 1.5 eV of the Fermi level it is lowest (0.17) at −1.45 eV."]}, "run_times": {"this_property": ["Our DFT code, r²SCAN single point with density of states (5 atoms, 10×10×10 k-mesh, 18×18×18 k-mesh for the density of states): 64 s on 4 vCPUs (Intel Xeon)."]}}